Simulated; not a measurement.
{"formula": "Zn2P2Se6", "space_group": "R-3", "property": "relaxed structure and formation energy", "method": {"name": "r²SCAN+rVV10", "program": "dft", "known_error": "On layered crystals in our tests, it missed measured formation enthalpies by 0.08 eV per atom and volumes by 1.9% on average. Its competing phases and elements may have used any of our builds. Put on one zero, their energies agreed within 0.13 meV per atom in nine of ten, but about one magnetic run in fifty ended in another state."}, "notes": ["A learned potential took the relaxation's first steps, and DFT finished it. No distortion of lower symmetry was looked for, except any that an order of spins or orbitals brings, so the crystal may be unstable against one.", "The hull is built from a list of measured and predicted phases of these elements, in the same method. Most of those were relaxed by a learned potential and then loosely by DFT, which in a few left the potential's cell as it was.", "The formation energy is relative to hcp Zn, black P (measured enthalpies usually start from red P or else from white P, which lies higher) and trigonal Se.", "The gap in r²SCAN+rVV10 is typically 20 to 30% too narrow, by our tests."], "values": {"formation_energy_eV_per_atom": -0.381, "energy_above_hull_meV_per_atom": 0, "cohesive_energy_eV_per_atom": 3.05, "band_gap_eV": 1.67, "gap_is_direct": false, "least_direct_gap_eV": 1.96, "density_g_per_cm3": 4.86, "volume_Å3_per_atom": 22.77, "magnetic_order": "none", "dimensions_of_bonding": 2, "is_polar": false, "nearest_neighbours_Å": {"P–Se": 2.19, "Zn–Se": 2.67}, "neighbours": {"Zn": "6 Se at 2.67 Å [ZnSe₆ octahedron, angles 84 to 96°]", "P": "3 Se at 2.19 Å and 1 P at 2.22 Å", "Se": "1 P at 2.19 Å and 2 Zn at 2.67 Å"}, "shortest_distances_of_other_pairs_Å": {"Zn–Zn": 3.62}, "lowest_mixture_of_other_formulas": [{"formula": "Zn4(P2Se6)3", "space_group": "C2/m", "share_of_atoms": 0.56, "formation_energy_eV_per_atom": -0.277, "structure_is_by_analogy": true}, {"formula": "ZnSe", "space_group": "F-43m", "share_of_atoms": 0.24, "formation_energy_eV_per_atom": -0.828, "structure_is_from": "the Materials Project"}, {"formula": "P2Se3", "space_group": "P2_1/c", "share_of_atoms": 0.2, "formation_energy_eV_per_atom": -0.069, "structure_is_by_analogy": true}], "energy_above_that_mixture_meV_per_atom": -14}, "structure": {"cell": {"a": 6.277, "c": 20.019}, "sites": [["Zn", "6c", 0, 0, 0.1675], ["P", "6c", 0, 0, 0.4445], ["Se", "18f", 0.0035, 0.3313, 0.917]], "relaxed_in": "r²SCAN+rVV10", "before_relaxation": {"source": "a calculated one from the Open Quantum Materials Database", "space_group": "R-3", "cell": {"a": 6.345, "c": 21.024}, "sites": [["Zn", "6c", 0, 0, 0.1678], ["P", "6c", 0, 0, 0.4465], ["Se", "18f", 0.0026, 0.3307, 0.9141]]}}, "notes_on_the_results": {"notes": ["Through its 6 Se, Zn shares edges with 3 Zn, and corners with 6 P. Through its 3 Se, P shares corners with 6 Zn.", "The strongest bonds, judged by their lengths, form layers, and the shortest contact between those is Se–Se at 3.92 Å.", "An estimate puts this formula's other structure higher. It rests on a stored DFT result in the DFT code's r²SCAN, shifted by a fit to the scale of the DFT code's r²SCAN+rVV10. Only the shift depends on a structure that a learned potential relaxed.", "No moments survive from a start with parallel spins.", "The band gap is indirect, from a point near k = (0.67, −0.34, 0.26) to Γ. The least direct gap lies at Γ. Here k is in the reciprocal axes of the conventional cell."]}, "run_times": {"relaxation_and_ground_state": ["The learned potential PET-MAD, first guess at the structure, which DFT may not use (10 atoms): 19 s on 4 vCPUs (AMD EPYC).", "r²SCAN+rVV10 single point (10 atoms, 50 k-points, spin-polarised): 9 s on 4 vCPUs (AMD EPYC).", "r²SCAN+rVV10 relaxation, 2 runs (10 atoms): 7 s (50 k-points, 7 steps) and 7 s (196 k-points, 2 steps) on 16 vCPUs (AMD EPYC).", "r²SCAN+rVV10 single point with band energies (10 atoms, 50 k-points, bands at 64 k-points): 8 s on 16 vCPUs (AMD EPYC).", "r²SCAN+rVV10 single point with band energies, 3 runs (10 atoms, 50 k-points): from 10 s (bands at 19 k-points) to 11 s (bands at 30 k-points) on 4 vCPUs (AMD EPYC), summing to 31 s.", "Together these used 9.8 vCPU-minutes."]}}